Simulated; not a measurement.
{"formula": "K4Al3Si3O12Cl", "space_group": "P-43n", "property": "lattice thermal conductivity", "of": {"temperature_K": 600}, "method": {"name": "the phonons' Boltzmann equation with three-phonon, four-phonon and isotope scattering, and wave-like tunnelling between branches, on forces from r²SCAN", "program": "The DFT code, phono3py 4.13 and FourPhonon 1.3, with our own scripts for the force constants", "known_error": "In our test of r²SCAN near 300 K on 7 crystals with such strongly damped phonons, it was typically a factor of 1.4 from the measured value, and mostly too low."}, "notes": ["The crystal is taken as perfectly ordered, and any mixing of its elements on one kind of site, as in a solid solution, would usually lower the conductivity, and greatly if their masses differ widely.", "The conductivity is a mean over directions, for the perfect lattice as it is at 0 K, whether or not that survives to this temperature.", "The force constants were fitted to the forces in 32 randomly displaced supercells, with Born charges found by perturbation theory with r²SCAN.", "The strongest bonds set the cubic forces' share, which says little of a loosely held atom.", "The carriers' medians are weighted by the heat that each mode carries, and that of the free path needn't be the product of the other two. These medians follow whichever modes still carry the heat, so more scattering can raise them.", "Branches are counted from the lowest at each wavevector.", "The phonons' mesh has 125 wavevectors, and a listed mode's share of the heat is that of all its equivalent wavevectors together. The modes nearest Γ also stand for the longer waves that the mesh misses, so their shares, and those of the lowest frequencies, depend on the mesh. The four-phonon rates are sampled at random, so the lifetime and share of a mode that is scattered mostly that way can be far off.", "Tunnelling between branches is in the conductivity, and is left out of the shares of the heat and of the medians.", "Wavevectors q are in the reciprocal axes of the conventional cell.", "The remaining notes are on the crystal's structure and ground state.", "The gap in r²SCAN is typically 20 to 30% too narrow, by our tests."], "caution": "Some of these results are doubtful; see the notes after them.", "structure": {"cell": {"a": 9.283}, "sites": [["K", "8e", 0.1878, 0.1878, 0.1878], ["Al", "6c", 0.25, 0.5, 0], ["Si", "6d", 0.25, 0, 0.5], ["O", "24i", 0.0207, 0.3557, 0.6536], ["Cl", "2a", 0, 0, 0]], "relaxed_in": "r²SCAN", "starting_structure": "a calculated one from the Materials Project"}, "values": {"conductivity_W_per_m_K": 1.5, "isotopically_pure_conductivity_W_per_m_K": 1.5, "conductivity_in_100_nm_grains_W_per_m_K": 1.4, "frequency_below_which_heat_is_carried_in_100_nm_grains_cm-1": {"50%": 69, "90%": 484}, "percent_of_heat_by_the_lowest_three_branches_in_100_nm_grains": 46, "lattice_thermal_diffusivity_mm2_per_s": 0.73, "isochoric_heat_capacity_MJ_per_m3_K": 2.11, "heat_carriers": {"median_free_path_nm": 8.0, "median_speed_km_per_s": 3.2, "median_lifetime_ps": 3.6, "percent_of_heat_capacity_that_carries_half_the_heat": 0.54}, "frequency_below_which_heat_is_carried_cm-1": {"50%": 51, "90%": 461}, "percent_of_heat_by_frequency_cm-1": {"0 to 100": 67, "100 to 200": 10, "200 to 300": 5, "300 to 400": 5, "400 to 500": 7, "500 to 600": 3, "over 600": 3}, "percent_of_heat_by_branch": {"1": 24, "2": 16, "3": 14, "4": 0, "5": 2, "6": 1, "7 to 138": 42}, "modes_that_carry_the_most_heat": [{"branch": 1, "at": "q = (1/5, 1/5, 0)", "equivalent_wavevectors": 12, "frequency_cm-1": 35, "speed_km_per_s": 3.3, "lifetime_ps": 11, "percent_of_heat": 11.0}, {"branch": 3, "at": "q = (1/5, 0, 0)", "equivalent_wavevectors": 6, "frequency_cm-1": 50, "speed_km_per_s": 6.4, "lifetime_ps": 4.8, "percent_of_heat": 10.7}, {"branch": 1, "at": "q = (1/5, 0, 0)", "equivalent_wavevectors": 6, "frequency_cm-1": 30, "speed_km_per_s": 4.0, "lifetime_ps": 11, "percent_of_heat": 9.3}, {"branch": 2, "at": "q = (1/5, 0, 0)", "equivalent_wavevectors": 6, "frequency_cm-1": 30, "speed_km_per_s": 4.0, "lifetime_ps": 11, "percent_of_heat": 9.3}, {"branch": 2, "at": "q = (1/5, 1/5, 0)", "equivalent_wavevectors": 12, "frequency_cm-1": 39, "speed_km_per_s": 3.0, "lifetime_ps": 4.3, "percent_of_heat": 3.5}, {"branch": 1, "at": "q = (1/5, 1/5, 1/5)", "equivalent_wavevectors": 8, "frequency_cm-1": 45, "speed_km_per_s": 3.2, "lifetime_ps": 5.3, "percent_of_heat": 3.0}, {"branch": 2, "at": "q = (1/5, 1/5, 1/5)", "equivalent_wavevectors": 8, "frequency_cm-1": 45, "speed_km_per_s": 3.2, "lifetime_ps": 5.3, "percent_of_heat": 3.0}, {"branch": 3, "at": "q = (2/5, 1/5, 0)", "equivalent_wavevectors": 24, "frequency_cm-1": 56, "speed_km_per_s": 2.3, "lifetime_ps": 3.6, "percent_of_heat": 2.7}], "heat_capacity_weighted_anharmonic_linewidth_percent_of_frequency": 6.6, "that_linewidth_without_four_phonon_scattering_percent": 4.0, "cubic_forces_at_classical_thermal_displacements_percent_of_harmonic": 20, "four_phonon_percent_of_heat_carrying_phonons_scattering": 16, "tunnelling_percent_of_conductivity": 45}, "ground_state": {"method": "r²SCAN", "program": "dft", "energy_above_hull_meV_per_atom": 3, "magnetic_order": "none"}, "notes_on_the_results": {"notes": ["The conductivity would be 13% higher without four-phonon scattering, and unchanged in the relaxation-time approximation.", "Our own correction for the longest sound waves, which phono3py's mesh samples poorly, gives 10% of the conductivity.", "The grains' walls are taken to scatter every phonon. The conductivity in grains includes 0.69 W/(m K) of tunnelling, which was calculated again with the walls' scattering added to the modes' widths.", "Tunnelling isn't calculated again for the mean values without four-phonon scattering and with one isotope of each element, but is held at 0.69 W/(m K).", "By the fitted force constants, the lowest optical mode at Γ is 55 cm⁻¹, with 51% of its kinetic energy on K and 47% on Cl; and the lowest mode of the waves that double the cell, at M, is 46 cm⁻¹, with 47% of its kinetic energy on K, 36% on Cl and 12% on O. A mode can be low because its atoms are heavy, so these shares needn't show which atom is held most loosely.", "At 600 K its phonons are strongly damped. Heat then also shifts their frequencies, which is left out, and can change the value by a third or more.", "A separate calculation of its harmonic spectrum, by frozen waves, found no imaginary mode at its own wavevectors."]}, "run_times": {"this_property": ["Drawing of randomly displaced supercells: 3 s on 4 vCPUs (AMD EPYC).", "r²SCAN single point, 36 runs: from 10 s (138 atoms, 1 k-point) to 59 s (230 atoms, 4 k-points) on 16 vCPUs (AMD EPYC), summing to 13 min.", "r²SCAN DFPT permittivity and Born charges with their ground state (46 atoms, 3×3×3 k-mesh, further k-points of its own for the field's response): 29 s on 16 vCPUs (AMD EPYC).", "phono3py and FourPhonon, phonon Boltzmann transport with three-phonon scattering and randomly sampled four-phonon processes, after a fit of force constants to given forces (46 atoms, 125 three-phonon q-points): 3.0 min on 16 vCPUs (AMD EPYC).", "Together these used 4.4 vCPU-hours."]}}